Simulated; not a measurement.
{"film": "phosphosilicate glass with one P to eight Si", "guest": "Ga", "charge": "+1", "method": "Plane-wave PAW DFT in our DFT code, at Γ, in fixed periodic cells with one added atom of the guest. Many starts were proposed by a learned potential, and r²SCAN found every structure here, with a cutoff of 330 eV, coarse grids and a held total spin. Energies are single points at those structures, with a free spin and the program's search for lower electronic states, in r²SCAN, r²SCAN+rVV10 and PBEsol at 570 eV, and in HSE06 and DD-PBE0 at 510 eV. (The cutoffs are smooth, and the program's warnings quote their upper ends, 10% higher.) Another method may prefer another site, spin or path than r²SCAN's. DD-PBE0 is PBE0 with 1/ε∞ of exact exchange, here 0.46. A full shell with a wide gap was tested for a magnetic state only in r²SCAN. There is no spin–orbit coupling, and no thermal or zero-point term. A cell's highest filled and lowest empty Kohn–Sham levels are given where they lie at the guest, shifted for its images, which can put them outside the gap.", "cells": "The film is modelled by 5 periodic cells, with no surface, which were chosen from 12 for a low energy and a wide gap. Each was built from chosen groups, with no dangling bond, by Wooten, Winer and Weaire's bond switching on our own rough springs, at a chosen 2.2 g/cm³, so its chemistry is assumed, and a deposited film has more defects. The learned potential PET-MAD-S 1.6 then relaxed each, with or without a brief anneal, and kept whichever of 50 or more local disturbances lowered it, and r²SCAN+rVV10 relaxed it to zero stress. This record uses 3 of them.", "check_against_measurements": "r²SCAN's barrier of Cu⁺ is twice a tracer's 0.5 eV in a CVD glass with 4% P (Gupta et al., Appl. Phys. Lett., 1992), whose prefactor is too low for a hop in the bulk. In the method's main check, which it missed, singly charged ions' barriers in SiO₂ and As₂Se₃ were about a quarter too low.", "known_errors": "Cells' barriers scatter by a median 21% of their mean. A missed chain leaves a barrier too high, and a missed site too low. Searched twice as hard from another seed, 11 barriers under 2.8 eV moved by a mean of 7% (37% at worst). Higher ones are usually too high: 11 moved by a mean of 12% (39% at worst), mostly downwards. The RPA, at r²SCAN's structures, differed from 113 full shells' barriers by a mean of 4%, and VASP's r²SCAN from 14 barriers by 1%. In cells four times as large, 9 barriers at charge +1 moved by a mean of 1.4%, and 3 other saddles weren't found again. Real films have rarer and deeper traps, and other defects, than a few small cells do.", "film_alone": {"atoms_in_a_cell": {"Si": 32, "P": 4, "O": 74}, "density_g_per_cm3": 2.31, "r²SCAN_permittivity_at_Γ_as_a_median_of_three_cells": {"static": 4.0, "optical": 2.19}, "gap_at_Γ_eV": {"r²SCAN": 6.0, "r²SCAN+rVV10": 5.88, "PBEsol": 5.3, "HSE06": 7.1, "DD-PBE0": 10.04}}, "definitions": "A cell's barrier is the highest top on the lowest chain of hops found that takes the guest from its lowest site to a site at least 10 Å away, and counts from the lowest site. The search, in r²SCAN, pulled the guest from the low sites in many directions, ran elastic bands between some of them, converged the saddles that mattered, and relaxed to both sides of each. The other methods were run only at the first site and r²SCAN's one or two highest tops, so they can miss their own highest. It's that atom's own barrier, with no field and no other defect. The charge is the whole cell's, and the barrier has no correction for its images. The film's strain energy is that of its atoms as they stand, with the guest taken away, over the untouched film. Its lasting change compares the last site with the first, each emptied and relaxed. Two of the film's atoms count as bonded up to 0.33 Å over their covalent radii's sum, unless both are Si, Ge, B or P and they share two or more N, O or C neighbours. A bond is listed as broken or made only if their distance also changes by over 0.5 Å, and a metal's contacts with metals, Si or Ge aren't listed.", "this_charge's_mean_energy_over_the_stablest_at_mid-gap_eV": {"r²SCAN": 0.0, "HSE06": 0.0}, "mean_barrier_eV": {"r²SCAN": 1.12, "r²SCAN+rVV10": 1.14, "PBEsol": 0.98, "HSE06": 1.04, "DD-PBE0": 1.11}, "methods_spread_percent_of_r²SCAN's": 14, "methods_agree_on_the_cells'_order": true, "rates": {"about": "log₁₀ of the rate a second of such a move, from each method's mean barrier, with an assumed prefactor of 10¹³ a second, no field, and the film and the charge unchanged. An error of 0.2 eV is 1.5 powers of ten at 400 °C.", "100 °C": {"r²SCAN": -2.1, "r²SCAN+rVV10": -2.4, "PBEsol": -0.2, "HSE06": -1.0, "DD-PBE0": -2.0, "r²SCAN's_slowest_and_fastest_cells": [-4.2, 0.1]}, "400 °C": {"r²SCAN": 4.6, "r²SCAN+rVV10": 4.5, "PBEsol": 5.7, "HSE06": 5.2, "DD-PBE0": 4.7, "r²SCAN's_slowest_and_fastest_cells": [3.5, 5.9]}}, "by_cell": {"cell 1": {"search": "144 pulls and 3 bands met 27 sites and 10 converged saddles, in 4,384 force calls, of which the last 3,809 gained little or nothing.", "barrier_eV": {"r²SCAN": 1.13, "r²SCAN+rVV10": 1.14, "PBEsol": 0.98, "HSE06": 1.08, "DD-PBE0": 1.15}, "r²SCAN": {"lowest_site": {"film's_bonds_changed": "none", "neighbours_Å": "O 2.02", "guest's_Bader_charge_e": 0.86, "cell's_moment_μB": 0, "highest_filled_level": {"over_the_film's_valence_edge_eV": -0.4, "share_on_the_guest": 0.59}, "lowest_empty_level": {"over_the_film's_valence_edge_eV": 4.72, "share_on_the_guest": 0.57}, "film's_strain_energy_eV": 0.37, "atoms_within_3.6_Å_of_the_guest_xyz": "O 0.71 1.80 -0.59; O 1.87 0.30 2.05; O 2.39 -1.63 0.45; O -1.13 -2.74 0.95; O -2.15 -0.73 2.23; O -0.85 -0.33 -3.10; O -1.68 -2.36 -1.55; O -2.15 1.77 1.76; P 0.59 2.73 -1.75; O -3.48 0.16 0.05; Si -3.07 0.43 1.60; Si 3.08 -0.67 1.57"}, "highest_top": {"distance_from_the_lowest_site_Å": 7.1, "film's_bonds_changed_since_then": "none", "neighbours_Å": "none (the nearest is O at 2.51)", "guest's_Bader_charge_e": 0.87, "cell's_moment_μB": 0, "lowest_empty_level": {"over_the_film's_valence_edge_eV": 3.94, "share_on_the_guest": 0.69}, "film's_strain_energy_eV": 0.37, "atoms_within_3.6_Å_of_the_guest_xyz": "O 1.71 1.16 1.43; O -0.38 -1.69 1.84; O -1.95 -0.02 -1.92; O -2.19 -1.70 0.03; O 2.06 1.71 -1.07; O -0.05 1.60 -2.58; Si -1.20 -2.69 0.83; Si 1.87 2.40 0.38; O 0.41 3.09 0.37; O -0.09 -3.29 -0.19; Si -2.76 -1.33 -1.45; Si -1.62 1.36 -2.69; Si 1.36 1.07 3.03"}, "hops": [{"top_eV": 0.76, "neighbours_at_the_top_Å": "O 2.11", "next_site_eV": 0.43, "neighbours_there_Å": "O 2.15, O 2.37", "guest_moves_Å": 3.5, "film's_largest_move_Å": 1.1}, {"top_eV": 1.13, "neighbours_at_the_top_Å": "none (the nearest is O at 2.51)", "next_site_eV": 0.05, "neighbours_there_Å": "O 2.03", "guest_moves_Å": 5.8, "film's_largest_move_Å": 1.0}, {"top_eV": 0.62, "neighbours_at_the_top_Å": "none (the nearest is O at 2.52)", "next_site_eV": 0.55, "neighbours_there_Å": "O 2.26", "guest_moves_Å": 4.5, "film's_largest_move_Å": 0.2}], "film's_bonds_changed_at_the_end": "none", "lasting_change_in_the_film_eV": 0.0}}, "cell 2": {"search": "46 pulls and 4 bands met 32 sites and 6 converged saddles, in 1,898 force calls, until nothing was left to try.", "barrier_eV": {"r²SCAN": 0.95, "r²SCAN+rVV10": 0.98, "PBEsol": 0.85, "HSE06": 0.86, "DD-PBE0": 0.93}, "r²SCAN": {"lowest_site": {"film's_bonds_changed": "none", "neighbours_Å": "O 2.09", "guest's_Bader_charge_e": 0.87, "cell's_moment_μB": 0, "lowest_empty_level": {"over_the_film's_valence_edge_eV": 4.67, "share_on_the_guest": 0.63}, "film's_strain_energy_eV": 0.34, "atoms_within_3.6_Å_of_the_guest_xyz": "O -1.92 0.27 -0.78; O -1.27 -2.23 0.30; O 0.15 2.62 -1.27; O 0.53 1.04 2.94; O -2.59 -0.70 1.96; O 0.63 -2.98 -1.47; P -2.77 0.93 -1.81; Si -2.70 -2.01 1.06; O -1.75 3.06 0.52; Si -0.53 -3.49 -0.44"}, "highest_top": {"distance_from_the_lowest_site_Å": 4.9, "film's_bonds_changed_since_then": "none", "neighbours_Å": "none (the nearest is O at 2.57)", "guest's_Bader_charge_e": 0.9, "cell's_moment_μB": 0, "lowest_empty_level": {"over_the_film's_valence_edge_eV": 3.65, "share_on_the_guest": 0.73}, "film's_strain_energy_eV": 0.28, "atoms_within_3.6_Å_of_the_guest_xyz": "O 2.18 1.35 0.15; O 1.95 -0.37 1.86; O -0.72 2.55 -1.03; O -2.09 0.71 -2.14; O -3.26 -0.45 -0.09; P 2.77 0.97 1.58; Si -1.13 1.95 -2.51; O 0.20 0.54 3.48; O 0.23 1.45 -3.20; O 2.76 -1.67 -1.59"}, "hops": [{"top_eV": 0.95, "neighbours_at_the_top_Å": "none (the nearest is O at 2.57)", "next_site_eV": 0.0, "neighbours_there_Å": "O 2.01", "guest_moves_Å": 8.6, "film's_largest_move_Å": 0.1}, {"top_eV": 0.66, "neighbours_at_the_top_Å": "none (the nearest is O at 2.74)", "next_site_eV": 0.44, "neighbours_there_Å": "O 2.18", "guest_moves_Å": 4.0, "film's_largest_move_Å": 0.2}], "film's_bonds_changed_at_the_end": "none", "lasting_change_in_the_film_eV": 0.0}}, "cell 3": {"search": "289 pulls and 8 bands met 51 sites and 23 converged saddles, in 7,929 force calls, of which the last 3,716 gained little or nothing.", "barrier_eV": {"r²SCAN": 1.27, "r²SCAN+rVV10": 1.3, "PBEsol": 1.1, "HSE06": 1.19, "DD-PBE0": 1.25}, "r²SCAN": {"lowest_site": {"film's_bonds_changed": {"broken": {"Si–O": 1}, "made": {"Si–O": 1}}, "neighbours_Å": "O 2.13, O 2.17", "guest's_Bader_charge_e": 0.87, "cell's_moment_μB": 0, "highest_filled_level": {"over_the_film's_valence_edge_eV": 1.03, "share_on_the_guest": 0.59}, "film's_strain_energy_eV": 0.57, "atoms_within_3.6_Å_of_the_guest_xyz": "O -1.14 0.43 1.74; O 1.72 0.49 1.23; O 1.52 1.39 -1.79; O -0.49 -0.06 -2.78; O -0.28 2.92 0.01; O -1.59 -2.58 0.10; O 1.13 -2.83 -0.03; P -1.13 -0.63 2.77; O 0.24 -1.36 2.88; Si 0.62 1.07 -3.12; P 2.66 1.64 1.32; Si -0.30 -3.58 0.14"}, "highest_top": {"distance_from_the_lowest_site_Å": 9.5, "film's_bonds_changed_since_then": {"made": {"Si–O": 1}}, "neighbours_Å": "O 2.07, O 2.37", "guest's_Bader_charge_e": 0.85, "cell's_moment_μB": 0, "highest_filled_level": {"over_the_film's_valence_edge_eV": 0.31, "share_on_the_guest": 0.56}, "lowest_empty_level": {"over_the_film's_valence_edge_eV": 4.72, "share_on_the_guest": 0.64}, "film's_strain_energy_eV": 1.11, "atoms_within_3.6_Å_of_the_guest_xyz": "O -0.86 1.47 -1.18; O -1.89 -0.58 -1.31; O 1.06 -2.17 0.83; O 1.87 0.05 2.19; Si -0.40 2.96 -0.77; Si -2.53 0.96 -1.49; O -0.68 -2.92 -0.89; O 1.14 2.91 -0.37; Si 2.01 -1.56 1.99; Si -1.77 -2.12 -1.81; Si 0.06 -3.38 0.46; O 1.80 -1.60 -2.43; O 3.21 1.23 -0.29; O -3.10 1.68 -0.13"}, "hops": [{"top_eV": 1.1, "neighbours_at_the_top_Å": "O 2.25", "next_site_eV": 0.83, "neighbours_there_Å": "none (the nearest is O at 2.55)", "guest_moves_Å": 3.9, "film's_largest_move_Å": 0.4, "lesser_sites_passed": 1}, {"top_eV": 1.12, "neighbours_at_the_top_Å": "O 2.46", "next_site_eV": 0.86, "neighbours_there_Å": "O 2.27, O 2.38", "guest_moves_Å": 2.7, "film's_largest_move_Å": 1.1, "lesser_sites_passed": 1}, {"top_eV": 1.13, "top_is": "the highest point of a pull or a band, as no saddle converged", "neighbours_at_the_top_Å": "O 2.21, O 2.37", "next_site_eV": 0.97, "neighbours_there_Å": "O 2.05", "guest_moves_Å": 5.6, "film's_largest_move_Å": 0.4, "lesser_sites_passed": 2}, {"top_eV": 1.23, "neighbours_at_the_top_Å": "O 2.08", "next_site_eV": 0.4, "neighbours_there_Å": "O 2.10, O 2.47", "guest_moves_Å": 3.8, "film's_largest_move_Å": 0.3}, {"top_eV": 1.27, "neighbours_at_the_top_Å": "O 2.07, O 2.37", "next_site_eV": 0.86, "neighbours_there_Å": "O 2.27, O 2.38", "guest_moves_Å": 4.9, "film's_largest_move_Å": 0.3, "lesser_sites_passed": 2}], "film's_bonds_changed_at_the_end": {"made": {"Si–O": 1}}, "lasting_change_in_the_film_eV": 0.24}}}, "run_times": ["further relaxations at one charge, in r²SCAN at the searches' cutoff, in our DFT code, 3 runs (111 atoms): 993 to 1,401 s each on 8 vCPUs (Intel Xeon).", "a stretch of the search for hops, in r²SCAN at the searches' cutoff, in our DFT code, 4 runs (111 atoms): 1,550 to 7,413 s each on 16 vCPUs (AMD EPYC, Intel Xeon).", "single points in r²SCAN, with the search for lower states, in our DFT code, 8 runs (110 to 111 atoms): 92 to 619 s each on 8 vCPUs (AMD EPYC, Intel Xeon).", "single points in r²SCAN, then r²SCAN+rVV10, then PBEsol, with the search for lower states, in our DFT code, 7 runs (111 atoms): 93 to 396 s each on 8 vCPUs (Intel Xeon).", "single points in HSE06, then DD-PBE0, with the search for lower states, in our DFT code, 7 runs (111 atoms): 170 to 276 s each on 16 vCPUs (AMD EPYC, Intel Xeon).", "relaxations of the film with the guest taken out, in r²SCAN at the searches' cutoff, in our DFT code, 3 runs (110 atoms): 219 to 338 s each on 4 vCPUs (Intel Xeon).", "bands that could complete a lower chain, in r²SCAN at the searches' cutoff, in our DFT code (111 atoms): 20 s on one H100."]}